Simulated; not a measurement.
{"step": "CC(O)CCHO* + O* → CC(O)CCO* + OH*", "face": "Ir(100)", "about": "Part of a network of reactions for the thermal atomic layer deposition of Ir on itself. The slab was cut from the crystal at rev-vdW-DF2's lattice (a = 3.859 Å), and is 7.7 Å thick, with its lowest 60% of atoms held. In rev-vdW-DF2 its surface energy is 22% above that of the lowest face that was tried, (111). In rev-vdW-DF2's tests of this slab with Cl, CO and an adatom, a finer k-mesh than the energies' moved an energy of adsorption by up to 0.009 eV (0.5%), a wider cell (where the site was the same) by 0.02 eV (0.9%), and more held layers by 0.06 eV (3.3%), where the percentages are of those energies' mean size. This face is as it was cut. A real clean Ir(100) takes on a denser, nearly hexagonal top layer, which many adsorbates undo, and which wasn't calculated.", "method": "Plane-wave PAW DFT in our DFT code. rev-vdW-DF2 made the structures and vibrations, from starts that learned potentials proposed, and r²SCAN+rVV10, optB88-vdW and RPBE are single points on those structures. optB88-vdW is close kin to rev-vdW-DF2, so their agreement shows little, and RPBE has no dispersion, so it binds large fragments too weakly. A star marks what is adsorbed. Each fragment is alone in its cell on a clean face, where a film that grows is crowded and rough. Energies are electronic, with no zero-point energy unless they say so. The slab is Ir80, with its lowest 48 atoms held, in a cell of 1.19 nm² by 25 Å, with a dipole correction. Its k-mesh is 2×2 shifted for structures and 3×3 shifted for energies, which are extrapolated from a Gaussian smearing of 0.2 eV. Each energy had a search for lower electronic states. rev-vdW-DF2's also tested for a magnet, and the other methods have spin only where it found one. Wavenumbers are with the slab held still, so by the reduced mass the stretch of a bond to one of its atoms is too low, by up to about half where that atom is much the lighter. Reactants and products are each at their lowest found, and apart, from runs that aren't among those timed here. Atoms count as bonded within 1.22 times the sum of their covalent radii plus 0.1 Å, and hollows of different stacking aren't told apart.", "search": "The learned potential PET-MAD began 18 scans and 40 guesses with the bonds half made, and refined the lowest, which it also tried at 24 other places. Another learned potential climbed from 32 copies of the lowest tops. DFT tried 2 of the lowest paths, and a lower one may exist. Moves between sites and conformers are taken to be faster than the step. One calculator jumped between all these structures, which is the likely cause of any warning on its trajectory's energy.", "known_errors": ["Against 15 barriers of small molecules on Ru, Rh, Ir and NiAl, derived from measurements (three are those of functionals that match molecular beams, one of them RPBE), the mean absolute error was 0.41 eV (46% of the mean size) in rev-vdW-DF2, 0.50 (55%) in r²SCAN+rVV10, 0.35 (39%) in optB88-vdW and 0.16 (18%) in RPBE. On average rev-vdW-DF2 put the 7 from the gas 0.56 eV (77%) too low, the 5 splittings on the surface 0.29 eV (31%) too low and the 3 recombinations 0.28 eV (22%) too high. In rev-vdW-DF2, 29 differences between them of over 0.2 eV (0.87 on average) were 58% off, and 86% had the right sign. So rev-vdW-DF2 missed our pass mark (0.2 eV and 25%, with differences under 50% off and 85% right in sign). RPBE met it. Trends between faces are barely tested. No measured case had a halogen, a precursor or a large ligand, or was on Mo or a silicide.", "A random 162 steps were searched again on PET-MAD alone, about three times as hard and from another seed. In rev-vdW-DF2 its top was over 0.1 eV lower (about 14% of a typical barrier) in 24, and that much higher in 11. Only 10 of the lower ones were converged saddles that lead to the products, and those were at most 0.5 eV lower.", "As a test of the program alone, VASP made r²SCAN+rVV10 single points on the same structures for 1099 steps of smaller fragments without spin. Its barriers differed from our DFT code's by a mean 0.004 eV (0.6% of their mean size), and by at most 0.03."], "outcome": "The top is a saddle that was converged on DFT's forces, with a negative curvature along its mode. DFT relaxations from its two sides gave the structures before and after it. Those could stop at 0.05 eV/Å, so either may be a shelf and no true minimum.", "top_above_the_reactants_eV": {"rev-vdW-DF2": 1.43, "r²SCAN+rVV10": 1.65, "optB88-vdW": 1.4, "RPBE": 1.17, "range": "0.48 eV, 34% of their mean size (0.25 eV without RPBE)"}, "reaction_energy_eV": {"rev-vdW-DF2": 0.12, "r²SCAN+rVV10": 0.21, "optB88-vdW": 0.15, "RPBE": -0.15, "range": "0.36 eV, 229% of their mean size (0.09 eV without RPBE)", "signs": "differ, but only by RPBE's"}, "rates": {"about": "By transition-state theory, at kT/h over the highest in free energy of the top and the two sides, with no tunnelling, diffusion or count of equivalent paths. Where two fragments meet, a constant is per site, and is to be multiplied by both coverages. The adsorbate's atoms vibrate harmonically on a rigid slab, with imaginary modes and those under 50 cm⁻¹ raised to that, which understates the entropy of what is loosely bound.", "°C": [200, 300, 400], "forward": {"rev-vdW-DF2_zero_point_change_to_the_top_eV": -0.15, "rev-vdW-DF2_prefactor_over_the_top_at_300_°C_per_s": "3.2e+13", "log10_rate_constant_per_s": {"rev-vdW-DF2": [-0.2, 2.2, 4.0], "r²SCAN+rVV10": [-2.6, 0.3, 2.3], "optB88-vdW": [0.0, 2.5, 4.2], "RPBE": [2.5, 4.5, 5.9], "range": [5.1, 4.2, 3.6], "range_without_RPBE": [2.6, 2.2, 1.9]}}, "backward": {"rev-vdW-DF2_zero_point_change_to_the_top_eV": -0.11, "rev-vdW-DF2_prefactor_over_the_top_at_300_°C_per_s": "3.5e+12", "log10_rate_constant_per_s": {"rev-vdW-DF2": [-0.1, 2.1, 3.6], "r²SCAN+rVV10": [-1.6, 0.9, 2.6], "optB88-vdW": [0.4, 2.5, 4.0], "RPBE": [-0.3, 1.9, 3.5], "range": [2.0, 1.6, 1.4], "range_without_RPBE": [2.0, 1.6, 1.4]}}}, "in_rev-vdW-DF2": {"apart": {"CC(O)CCHO*": "C to 2 Ir (×2); C to 1 Ir; O to 2 Ir", "O*": "O to 2 Ir", "CC(O)CCO*": "C to 2 Ir (×2); C to 1 Ir", "OH*": "O to 2 Ir"}, "along_the_path": {"before": {"eV_against_the_top_on_the_structures_mesh": -0.05, "parting_C5–H6_Å": 1.13, "forming_H6–O8_Å": 1.62, "bonded": "C to 2 Ir (×2); O to 2 Ir"}, "top": {"eV_against_the_top_on_the_structures_mesh": 0.0, "parting_C5–H6_Å": 1.25, "forming_H6–O8_Å": 1.3, "bonded": "C to 2 Ir (×2); O to 2 Ir"}, "after": {"eV_against_the_top_on_the_structures_mesh": -0.61, "parting_C5–H6_Å": 2.25, "forming_H6–O8_Å": 0.98, "bonded": "C to 2 Ir (×2); O to 2 Ir"}}, "at_the_top": {"bonds_to_the_slab_Å": {"C1–Ir(s)": [1.92, 1.92], "C4–Ir(s)": [2.12, 2.12], "O8–Ir(s)": [2.0, 2.0]}, "own_bonds_Å": {"C1–C2": 1.48, "C2–O3": 1.21, "C2–C4": 1.55, "C4–C5": 1.49, "C5–H6": 1.25, "C5–O7": 1.19}, "bader_charge_e": -1.11, "bader_charges_e": {"C1": -0.31, "C2": 1.02, "O3": -1.01, "C4": -0.29, "C5": 0.88, "H6": 0.34, "O7": -0.95, "O8": -0.79}, "work_function_eV": {"clean": 5.81, "with_it": 6.21}, "d_band_centre_of_the_bonded_atoms_when_clean_eV": -2.02, "largest_move_of_a_slab_atom_Å": 0.13, "wavenumbers_cm-1": "641i 41 69 131 254 261 304 309 361 366 437 464 545 590 694 760 788 846 959 1021 1023 1301 1679 1753", "structure_Å": "C1 0.00 0.00 1.34; C2 0.00 1.00 2.42; O3 -0.01 0.80 3.61; C4 0.00 2.38 1.70; C5 0.02 3.40 2.77; H6 0.00 4.53 2.25; O7 0.06 3.30 3.96; O8 0.00 5.52 1.42; Ir(s) 1.44 -0.25 0.10; Ir(s) -1.44 -0.25 0.10; Ir(s) 1.38 2.52 0.10; Ir(s) -1.38 2.51 0.10; Ir(s) 1.45 5.27 0.06; Ir(s) -1.45 5.27 0.06"}}, "run_times": ["a search for a fragment's poses with the learned potential PET-MAD (87 atoms): 737 s on 16 vCPUs (AMD EPYC).", "a search for a step's saddles with the learned potential PET-MAD (88 atoms): 1,575 s on 16 vCPUs (Intel Xeon).", "rev-vdW-DF2 search for a saddle and its ends in our DFT code, with the learned potential PET-MAD choosing the steps (88 atoms): 803 s on 16 vCPUs (AMD EPYC).", "rev-vdW-DF2 relaxation of a slab in our DFT code (80 atoms): 58 s on 16 vCPUs (Intel Xeon).", "rev-vdW-DF2 single point on a slab in our DFT code, with a search for lower electronic states, 3 runs (80 to 88 atoms): 29 to 845 s each on 16 vCPUs (AMD EPYC, Intel Xeon).", "r²SCAN+rVV10 single point on a slab in our DFT code, with a search for lower electronic states, 2 runs (80 to 88 atoms): 193 to 358 s each on 16 vCPUs (AMD EPYC, Intel Xeon).", "optB88-vdW single point on a slab in our DFT code, with a search for lower electronic states, 2 runs (80 to 88 atoms): 49 to 251 s each on 16 vCPUs (AMD EPYC, Intel Xeon).", "RPBE single point on a slab in our DFT code, with a search for lower electronic states, 2 runs (80 to 88 atoms): 56 to 99 s each on 16 vCPUs (AMD EPYC, Intel Xeon).", "searches for saddles and their ends with a learned potential, and not DFT (88 atoms): 8 s on one shared H100.", "rev-vdW-DF2 force constants of an adsorbate by finite differences in our DFT code, 2 runs (88 atoms): 420 to 636 s each on 16 vCPUs (AMD EPYC)."]}